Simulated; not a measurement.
{"formula": "Ta2PtS6", "space_group": "C2/m", "property": "optical response and colour of a metal", "method": {"name": "r²SCAN+rVV10", "program": "dft", "known_error": "In our tests on 21 metals, its reflectance near 633 nm missed the measured one by 4 percentage points in the median, but by 19 to 28 in copper, TiN and AuAl₂, and in an earlier test by 38 in VN."}, "notes": ["The spectrum is that of independent particles, without local fields or spin–orbit coupling. The free electrons' damping isn't calculated, but taken as 0.1 eV. The transitions between bands are smeared by 0.1 eV, and their lifetimes, which would smooth peaks and dips, are left out.", "A reflectance is a flat surface's at normal incidence, and the colour is that of its mirror reflection in daylight. They and ε are means over polarisations. The film is free-standing and has that mean ε, and the sunlight is AM1.5G. The sphere is far smaller than the wavelength, and a value for a range is a mean over photon energy.", "Local fields would change ε most for light polarised perpendicular to its layers.", "The lowest plasmon is taken as the first energy at which ε₁ rises through zero with an ε₂ under 2, or under 5 if that zero is sharp. The strongest peak of energy loss can lie far higher. Over 8 eV ε₁ often grazes zero, so the plasmon can be many eV wide, and another zero could have counted. Its energy hasn't been tested against measurement."], "values": {"unscreened_plasma_energy_of_free_electrons_eV": 1.83, "least_unscreened_plasma_energy_over_polarisations_eV": 0.19, "polarisation_of_plasmon_and_onset": "in the direction in which the crystal conducts best", "lowest_plasmon_eV": 22.12, "interband_onset_eV": null, "reflectance_percent": {"450 nm": 32, "550 nm": 32, "633 nm": 29, "650 nm": 29}, "permittivity_at_633_nm": {"ε1": 10, "ε2": 3.8}, "interband_ε2": {"0.5 eV": 11, "0.75 eV": 6.6, "1 eV": 2.7, "1.25 eV": 2.1, "1.5 eV": 2.7, "2 eV": 3.8, "3 eV": 6.5, "5 eV": 10}, "colour_CIELAB": {"L*": 63, "a*": -2, "b*": 0, "C*": 2}, "sunlight_absorbed_by_an_opaque_piece_percent": 67, "daylight_through_a_10_nm_film_percent": 51, "width_of_hyperbolic_range_eV": 0.18, "absorption_of_a_small_sphere_in_water_um2_per_um3": {"400 to 700 nm": 6.5, "700 to 1350 nm": 5.0}, "mean_interband_ε2_from_800_to_2500_nm": 4.7}, "structure": {"cell": {"a": 11.933, "b": 3.276, "c": 9.978, "beta": 115.95}, "sites": [["Pt", "2a", 0, 0, 0], ["Ta", "4i", 0.3164, 0, 0.7067], ["S", "4i", 0.0119, 0, 0.2405], ["S", "4i", 0.2169, 0, 0.1275], ["S", "4i", 0.339, 0, 0.4586]], "relaxed_in": "r²SCAN+rVV10", "starting_structure": "a calculated one from the Open Quantum Materials Database"}, "ground_state": {"method": "r²SCAN+rVV10", "program": "dft", "energy_above_hull_meV_per_atom": 0, "magnetic_order": "none"}, "notes_on_the_results": {"notes": ["The free electrons' plasma energy is 1.83 eV (3.0 along b, 0.9 at 37° from c and 0.2 at 11° from a). The plasmon is given for light polarised in the direction in which the crystal conducts best. That polarisation's ε₁ first rises through zero at 1.29 eV, but with an ε₂ of 3.4 that is too damped to count as a plasmon. With such a loss a zero counts only if its width is under a fifth of its energy, and this one's width is 0.35 eV. The lowest zero that is sharp, or has little loss, is the plasmon at 22.12 eV.", "Up to 8 eV, the mean ε₂ of the transitions between bands has local peaks of 13 at 0.6 eV, 9.4 at 3.7 eV and 12 at 5.5 eV. For light polarised in the direction in which the crystal conducts best, the ε₂ of the transitions between bands is already over 1 at 0.3 eV, the lowest energy that is looked at, so no onset is given. A clear window, in which it stays under 1 just above the plasmon, is looked for only where the plasmon lies under 5 eV.", "At 633 nm, by axis, ε is 7.6 + 3.2i along b, 10 + 2.0i at 6° from a and 14 + 6.2i nearly perpendicular to the ab plane. Depending on the polarisation, the reflectance runs from 24 to 36%, a contrast of 11 points by the unrounded values.", "Between 0.5 and 5 eV, a small sphere of it in water absorbs with its most prominent peak at 1.19 eV, where its cross-section for each volume is 9.3 μm² per μm³ and ε is −2.2 + 4.3i for the polarisation that absorbs most. By 5 eV that cross-section has risen further, to 28. The sphere's plasmon needs ε₁ near −3.5 and a small ε₂.", "From 0.82 eV to 1.00 eV the crystal is hyperbolic: ε₁ is negative for one polarisation and positive for another, and in both larger in size than ε₂. The loss matters least at 0.92 eV, where ε is −11 + 9.8i along b and 9.0 + 0.23i at 13° from a. Its lower end is set by the negative ε₁, and just beyond it ε is −15 + 16i along b. Its upper end is set by the negative ε₁, and just beyond it ε is −7.2 + 7.3i along b."]}, "run_times": {"this_property": ["r²SCAN+rVV10 single point with independent-particle optics (9 atoms, 400 k-points, 107 bands, k·p interpolation between the k-points): 34 s on 16 vCPUs (AMD EPYC)."]}}